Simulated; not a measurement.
{"formula": "Y2PoS2", "space_group": "P-3m1", "property": "electric field gradients and quadrupole couplings", "method": {"name": "r²SCAN+rVV10", "program": "dft", "known_error": "In our tests on 74 crystals, 83 quadrupole couplings of various elements lay typically 10% from the measured ones, and within 25% four times in five, though small ones can be far off."}, "notes": ["The gradients are for atoms at rest. Vzz is the tensor's principal value of largest size. A coupling is the size of eQVzz/h, for the isotope's tabulated quadrupole moment Q (Stone, IAEA, INDC(NDS)-0833, 2021).", "Spin–orbit coupling is left out, which can move the gradients at and beside Po. In our tests it moved some heavy elements' by next to nothing, and Bi's in Bi₂Se₃ by over half.", "We haven't compared a gradient at Po with measurement, so the known error doesn't cover it.", "The remaining notes are on the crystal's structure and ground state.", "Nearly all the compounds of Po from which the hull is built are copies of like elements' compounds, so a missing competing phase is likelier than usual.", "Without spin–orbit coupling, the gap in r²SCAN+rVV10 of a compound of Pb, Bi or Po can be far wider than the real one, as it is in PbTe and Bi₂Te₃.", "With spin–orbit coupling a gap in r²SCAN+rVV10 is usually too narrow, so it needn't be nearer the real one than the gap without."], "structure": {"cell": {"a": 4.496, "c": 7.737}, "sites": [["Y", "2d", "1/3", "2/3", 0.2745], ["Po", "1a", 0, 0, 0], ["S", "2d", "1/3", "2/3", 0.634]], "relaxed_in": "r²SCAN+rVV10", "starting_structure": "a guess, made by putting other elements into another crystal's structure, with its cell estimated from like compounds, by learned potentials and a fit to DFT's volumes"}, "values": {"sites": {"Y": {"Vzz_1e21_V_per_m2": 2.15, "asymmetry": 0.0}, "Po": {"Vzz_1e21_V_per_m2": 0.62, "asymmetry": 0.0}, "S": {"Vzz_1e21_V_per_m2": -1.19, "asymmetry": 0.0, "Vzz_axis": "along c (towards a neighbouring Y)", "isotope": "33S", "quadrupole_coupling_size_MHz": 2.0, "highest_NQR_line_MHz": 0.998}}}, "ground_state": {"method": "r²SCAN+rVV10", "program": "dft", "energy_above_hull_meV_per_atom": 15, "magnetic_order": "none"}, "notes_on_the_results": {"notes": ["By Löwdin's projections, S's p orbital along the axis of Vzz holds 1.62 electrons, and the two across it 1.60 each on average. These counts move charge from anions to cations, so they compare only between sites with like neighbours, and to about 0.03 electron. In our tests an imbalance of under 0.2 electron followed the gradient poorly."]}, "run_times": {"this_property": ["r²SCAN+rVV10 single point with electric field gradients (5 atoms, 375 k-points): 12 s on 4 vCPUs (Intel Xeon).", "r²SCAN+rVV10 single point (5 atoms, 375 k-points): 15 s on 4 vCPUs (Intel Xeon).", "Together these used 1.8 vCPU-minutes."]}}